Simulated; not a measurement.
{"formula": "LaV3O9", "space_group": "C222_1", "property": "Pockels effect", "method": {"name": "r²SCAN perturbation theory for χ⁽²⁾, the Raman tensors, the Born charges and the vibrations at Γ, in a clamped cell at 0 K and at low optical frequency", "program": "The DFT code, with our own scripts for combining those by Veithen, Gonze and Ghosez's formula", "known_error": "In our tests on ten bulk crystals with gaps over 1.5 eV in r²SCAN, a main entry was typically 16% from the measured one and 0.6 to 1.3 times it, but three or four times off against films of AlN and GaN, and other entries were rougher."}, "notes": ["r is in Voigt's notation, with x, y and z along a, b and c. Symmetry gives the entries that aren't listed, and all change sign in the inverted crystal.", "Each largest value is over all polarisations of the light and directions of the field. The field's sense, which isn't given, is the one that makes r positive, and its parts' signs follow that.", "A field E changes the refractive index n by −n³rE/2.", "The remaining notes are on the crystal's structure and ground state.", "In our tests on thirteen oxides of pentavalent V, the gap in r²SCAN was from 13% narrower than the measured one to 30% wider, and more often wider."], "caution": "The crystal's structure or ground state is in some doubt; see the notes after the results.", "structure": {"cell": {"a": 9.054, "b": 11.967, "c": 7.758}, "sites": [["La", "4a", 0.1125, 0, 0], ["V", "4a", 0.7482, 0, 0], ["V", "8c", 0.02, 0.3226, 0.4645], ["O", "4b", 0, 0.3672, 0.25], ["O", "8c", 0.0053, 0.186, 0.4776], ["O", "8c", 0.1349, 0.3883, 0.9361], ["O", "8c", 0.1414, 0.0221, 0.6696], ["O", "8c", 0.1799, 0.3704, 0.537]], "relaxed_in": "r²SCAN", "starting_structure": "a calculated one from the Alexandria database"}, "values": {"largest_r_pm_per_V": 2.56, "largest_n3r_pm_per_V": 17.7, "largest_n3r_over_the_permittivity_along_the_field_pm_per_V": 1.67, "of_the_largest_r": {"light_polarised": "at θ = 50° from z and φ = 52° from x", "field": "at θ = 65° from z and φ = 35° from x", "electrons_part_pm_per_V": 0.77, "ions_part_pm_per_V": 1.79, "clamped_permittivity_along_the_field": 10.9, "vibrations_that_give_most": [{"frequency_cm-1": 208, "part_pm_per_V": 0.63, "kinetic_energy": "93% on O"}, {"frequency_cm-1": 172, "part_pm_per_V": 0.42, "kinetic_energy": "45% on O, 34% on La and 20% on V"}]}, "of_the_largest_n3r_over_the_permittivity": {"light_polarised": "at θ = 57° from z and φ = 45° from x", "field": "at θ = 51° from z and φ = 45° from x", "refractive_index": 1.917, "r_pm_per_V": 2.48, "electrons_part_pm_per_V": 0.77, "ions_part_pm_per_V": 1.71, "clamped_permittivity_along_the_field": 10.4, "vibrations_that_give_most": [{"frequency_cm-1": 208, "part_pm_per_V": 0.39, "kinetic_energy": "93% on O"}]}, "r_pm_per_V": {"r41": 2.46, "r52": 2.2, "r63": 1.88}, "electrons_parts_pm_per_V": {"r41": 0.71, "r52": 0.69, "r63": 0.62}, "ions_parts_pm_per_V": {"r41": 1.75, "r52": 1.51, "r63": 1.26}, "refractive_indices_for_light_polarised": {"along a": 1.966, "along b": 1.938, "along c": 1.839}}, "ground_state": {"method": "r²SCAN", "program": "dft", "energy_above_hull_meV_per_atom": 34, "magnetic_order": "none"}, "notes_on_the_results": {"notes": ["The electrons' response keeps r²SCAN's own gap, which is about 3.0 eV on its k-mesh, though a mesh can miss the band edges. The cell is clamped, as above its acoustic resonances, so the part that a piezoelectric strain adds is left out.", "The product n³r is largest for about the same light and field as r.", "The remaining notes are on the crystal's structure and ground state.", "Another structure of this formula, one from the Materials Project in space group P2_1/m, lies 19 meV per atom below the crystal."]}, "run_times": {"this_property": ["r²SCAN DFPT Raman tensors and χ⁽²⁾ with their ground state (26 atoms, 2×2×2 k-mesh, 3×3×3 k-mesh for the density and further k-points of its own for the field's response): 2.4 min on 16 vCPUs (Intel Xeon).", "r²SCAN DFPT Γ-point phonons, permittivity and Born charges with their ground state (26 atoms, 3×3×3 k-mesh, further k-points of its own for the field's response): 2.1 min on 16 vCPUs (AMD EPYC).", "Together these used 72 vCPU-minutes."]}}